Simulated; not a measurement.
{"formula": "CaMgZn", "space_group": "P-62m", "property": "orbital make-up of the electronic states", "method": {"name": "r²SCAN, with Löwdin's projections of the states", "program": "our DFT code", "known_error": "In our tests on 61 crystals, our DFT code and VASP agreed within 0.05 eV on a centre and 1 point on a share nine times in ten, but another choice of orbitals often changes a share by 10 to 60% of itself, and typically moves a centre by 0.1 eV, or by 0.3 for an early metal's d and 0.7 for a metal's p."}, "notes": ["Our DFT code projects the states on free atoms' orbitals, made orthogonal by Löwdin's method, and our own script averages over energy, so counts and shares are approximate.", "A shell's centre is the mean energy of the middle 80% of its filled states, over all its element's atoms, and its marks are the means around their 10% and 90% points. Its count includes its share of the bonds, so a formally empty shell has one too.", "In our tests against measurement (in arXiv:1505.05245 and arXiv:2007.11150), r²SCAN put the d states of Zn and Cd 1.6 to 3.2 eV too high.", "Energies are from the Fermi level, and states are counted down to −17 eV. A shell may have gaps between its marks, so its centre is a mean and needn't be a level. Weight in a distant band can pull a mark far out, and the centre too.", "Densities of states are of both spins, and are converged to about 5%, except beside narrow peaks and in dips. Those at the Fermi level are averaged over about 0.1 eV, so beside a steep edge they take in its tail.", "The empty d shell of Ca is projected on for the shares, and not for the counts.", "The d shell of Ca is wide enough to take in part of the neighbours' states, so its weight at the Fermi level can be too high."], "caution": "Some of these results are doubtful; see the notes after them.", "values": {"filled_shells": {"Zn 3d": {"electrons_per_atom": 10.0, "centre_eV": -7.3, "lower_mark_eV": -7.5, "upper_mark_eV": -7.2}}, "states_at_the_fermi_level_per_eV_per_atom": 0.7, "mean_states_per_eV_per_atom_in_ranges_from_the_fermi_level": {"−1.5 to 0 eV": 0.49, "−0.3 to 0 eV": 0.69, "0 to 0.3 eV": 0.68, "0 to 1.5 eV": 0.5}, "shares_at_the_fermi_level_percent": {"Ca 3d": 43, "the rest": 56}, "states_at_the_fermi_level_per_eV_per_atom_of_its_element": {"Ca 3d": 0.91, "Zn 3d": 0.005}}, "structure": {"cell": {"a": 7.73, "c": 4.247}, "sites": [["Ca", "3f", 0.4123, 0, 0], ["Mg", "3g", 0.7575, 0, 0.5], ["Zn", "1a", 0, 0, 0], ["Zn", "2d", "1/3", "2/3", 0.5]], "relaxed_in": "r²SCAN", "starting_structure": "a calculated one from the Open Quantum Materials Database"}, "ground_state": {"method": "r²SCAN", "program": "our DFT code", "energy_above_hull_meV_per_atom": 18, "magnetic_order": "none"}, "notes_on_the_results": {"notes": ["Within 1.5 eV of the Fermi level the density of states, per eV and atom and averaged over about 0.1 eV, is highest (0.73) at +0.05 eV. It stays above half of that from −1.33 to +0.83 eV. Within 1.5 eV of the Fermi level it is lowest (0.26) at the lower end of that range.", "The rest of the states lies in shells that aren't named, such as most elements' outer s, or in no orbital, as between the atoms. At the Fermi level it is so large that the named shells are a poor description. Most metals' empty p shells aren't projected on, so their neighbours' counts and shares take in part of that weight."]}, "run_times": {"this_property": ["Our DFT code, r²SCAN single point with density of states, 2 runs (9 atoms, 324 k-points, 1,600-point k-mesh for the density of states): 13 to 34 s each on 16 vCPUs.", "Of these, the runs added for the analysis of the shells (methods run: r²SCAN) used 3.5 vCPU-minutes.", "Of these, the runs added for the analysis of the Fermi level (methods run: r²SCAN) used 9.1 vCPU-minutes.", "A calculation may also rest on runs that weren't added for it."]}}